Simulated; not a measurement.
{"formula": "Sc4Ni3Cu2", "space_group": "C2/m", "property": "plasma frequency and Fermi velocity", "method": {"name": "r²SCAN", "program": "The DFT code and BoltzTraP2 26.3.1", "known_error": "In our tests on 28 metals, its plasma frequencies missed the measured ones by 13% in the median and were mostly too high, most of all in the magnets Fe and FeSn, at 1.7 and 2.6 times the measured."}, "notes": ["The sums over the Fermi surface are at 300 K, without spin–orbit coupling. The plasma frequency is Drude's, unscreened. All electrons are taken to have one mean free path λ, which isn't calculated. Correlations that make electrons heavier are left out."], "caution": "Some of these results are doubtful; see the notes after them.", "values": {"plasma_frequency_eV": 3.67, "rms_fermi_velocity_1e5_m_per_s": 3.37, "resistivity_times_mean_free_path_1e-16_ohm_m2": 13.4, "lowest_plasma_frequency_eV": 3.23, "highest_plasma_frequency_eV": 3.95, "resistivity_times_mean_free_path_along_best_axis_1e-16_ohm_m2": 11.4, "resistivity_times_mean_free_path_along_worst_axis_1e-16_ohm_m2": 17.5}, "structure": {"cell": {"a": 8.636, "b": 4.318, "c": 7.705, "beta": 100.01}, "sites": [["Sc", "4i", 0.0743, 0, 0.3407], ["Sc", "4i", 0.3563, 0, 0.1053], ["Ni", "2a", 0, 0, 0], ["Ni", "4i", 0.365, 0, 0.4447], ["Cu", "4i", 0.249, 0, 0.7254]], "relaxed_in": "r²SCAN", "starting_structure": "a calculated one from the Alexandria database"}, "ground_state": {"method": "r²SCAN", "program": "dft", "energy_above_hull_meV_per_atom": 95, "magnetic_order": "none"}, "notes_on_the_results": {"notes": ["The plasma frequency is 3.95 eV at 6° from [10−1], 3.79 along b and 3.23 at 13° from [101], with a root mean square of 3.67. On their own k-mesh, these sums have 0.71 states per eV and atom at the Fermi level.", "The resistivity times λ is 11.4 × 10⁻¹⁶ Ω m² at 10° from [10−1], 12.6 along b and 17.5 at 17° from [101], with a harmonic mean of 13.4.", "A check of the slopes at some points suggests that the interpolation makes the plasma frequency about 4% too low."]}, "run_times": {"this_property": ["r²SCAN single point with band energies, 18 runs (9 atoms, 300 k-points): from 8 s (bands at 320 k-points) to 52 s (bands at 1,096 k-points) on 16 vCPUs, summing to 8.8 min.", "BoltzTraP2, band interpolation and Boltzmann transport, 4 runs (9 atoms, 6 bands): from 3 s (163 irreducible k-points) to 58 s (2,993 irreducible k-points) on 4 vCPUs (AMD EPYC), summing to 72 s.", "BoltzTraP2, band interpolation and Boltzmann transport (9 atoms, 6 bands, 8,768 irreducible k-points): 3.0 min on 32 vCPUs (AMD EPYC).", "Together these used 4.1 vCPU-hours."]}}